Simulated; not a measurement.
{"formula": "ScHf4In5", "space_group": "P4/mmm", "property": "Bader charges", "method": {"name": "r²SCAN, with Bader's analysis of the density", "program": "our DFT code", "known_error": "In our tests on over 100 crystals, our DFT code's and VASP's mean charges of an element differed by 0.01 e in the median, and by about 0.3 e at most, in perchlorates, where our DFT code's match a calculation with all the electrons."}, "notes": ["Sites are numbered by element in the order of the structure's list, and are given only where an element's atoms differ by 0.05 e or more.", "A Bader charge is not an oxidation state: in a salt it's usually smaller, and in an alloy it also counts how the atoms share the space.", "Our own script averages the atoms' charges, and gives any maximum of the density on a bond between two like atoms of a non-metal or metalloid to those atoms.", "Electrons between the atoms, as in an electride, count as an atom's unless the density has a maximum there.", "The values leave out spin–orbit coupling.", "The remaining notes are on the crystal's structure and ground state.", "r²SCAN can give a metal moments that are too large, or that the real one lacks, and can choose the wrong order."], "caution": "The crystal's structure or ground state is in some doubt; see the notes after the results.", "values": {"mean_charges_e": {"Sc": 1.2, "Hf": 0.79, "In": -0.87}, "charges_of_unlike_sites_e": {"In1": -0.79, "In2": -0.99, "In3": -0.8}, "mean_basin_volumes_Å3": {"Sc": 13.8, "Hf": 18.6, "In": 25.3}}, "structure": {"cell": {"a": 3.112, "c": 22.193}, "sites": [["Sc", "1a", 0, 0, 0], ["Hf", "2g", 0, 0, 0.2013], ["Hf", "2g", 0, 0, 0.4001], ["In", "1d", 0.5, 0.5, 0.5], ["In", "2h", 0.5, 0.5, 0.101], ["In", "2h", 0.5, 0.5, 0.3007]], "relaxed_in": "r²SCAN", "starting_structure": "a calculated one from the Alexandria database"}, "ground_state": {"method": "r²SCAN", "program": "our DFT code", "energy_above_hull_meV_per_atom": 0, "magnetic_order": "ferromagnetic", "kind_of_order_is_decided_in_this_method": false}, "notes_on_the_results": {"notes": ["The remaining notes are on the crystal's structure and ground state.", "The magnetic order is undecided, since the lowest states are too close to rank with confidence."]}, "run_times": {"this_property": ["Our DFT code, r²SCAN single point with Bader charges (10 atoms, 484 k-points, spin-polarised): 33 s on 16 vCPUs (AMD EPYC)."]}}